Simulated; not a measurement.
{"formula": "PbSe", "space_group": "Fm-3m", "property": "quasiparticle band gap", "method": {"name": "G₀W₀ from r²SCAN, without phonons or spin–orbit coupling, but for the values that name the coupling", "program": "dft", "known_error": "In our tests on nine simple compounds of Tl, Pb or Bi, G₀W₀ from r²SCAN was 0.3 eV too wide on average with spin–orbit coupling."}, "notes": ["For the gap with spin–orbit coupling, each band edge is moved as the coupling moves it in r²SCAN.", "The DFT code gives the quasiparticle levels, and our own scripts extrapolate them in plane waves and k-points and interpolate them onto a denser mesh of k-points."], "structure": {"cell": {"a": 6.14}, "sites": [["Pb", "4a", 0, 0, 0], ["Se", "4b", 0.5, 0.5, 0.5]], "relaxed_in": "r²SCAN+rVV10", "starting_structure": "a calculated one from the Materials Project"}, "values": {"band_gap_eV": 0.87, "gap_type": "direct", "valence_top_at": "L", "conduction_bottom_at": "L", "least_direct_gap_eV": 0.87, "numerical_error_eV": 0.13, "quasiparticle_weight_at_valence_top": 0.76, "quasiparticle_weight_at_conduction_bottom": 0.78, "gap_between_the_same_states_in_r²SCAN_eV": 0.6, "gap_between_the_same_states_with_bare_exchange_eV": 3.8, "band_gap_with_spin_orbit_eV": 0.32, "least_direct_gap_with_spin_orbit_eV": 0.32}, "measured": ["The measured band gap is 0.145 eV, at 4.2 K, by magneto-optical Landau-level spectroscopy, on a film, taken here to be of the form with space group Fm-3m (Krizman et al., arXiv:1810.10490, 2018).", "A measured gap includes the effects of vibrations and of spin–orbit coupling, which usually narrow it, and an optical one is lower again by the exciton's binding. Where the gap is indirect, a value that isn't said to be direct or indirect may be the lowest direct gap.", "Measured: band gap 0.28 eV (direct).", "Measured: band gap 0.28 eV (300 K, direct).", "Measured: band gap 0.27 eV (halite).", "Measured: smallest direct gap 0.29 eV (rocksalt, 300 K).", "Measured: smallest direct gap 0.29 eV (rocksalt, 300 K, direct)."], "ground_state": {"method": "r²SCAN+rVV10", "program": "dft", "energy_above_hull_meV_per_atom": 0, "band_gap_eV": 0.56, "band_gap_with_spin_orbit_eV": 0.0, "magnetic_order": "none"}, "notes_on_the_results": {"notes": ["G₀W₀ starts from r²SCAN without rVV10, whose gap on this structure is 0.60 eV.", "On 343 k-points, with the screening and the empty bands cut off at 100 eV, G₀W₀'s gap is an unconverged 0.67 eV. Extrapolating the mesh, from 128 and 343 points, changes that by +0.04 eV. Extrapolating the basis, by runs with harder PAW files and cutoffs of up to 600 eV on a coarser mesh, changes it by +0.17 eV. The numerical error is about ±0.13 eV, mostly from carrying the basis's effect from the coarser mesh to the edge states.", "With the coupling, r²SCAN's least direct gap is 0.05 eV. Its bands are taken not to be inverted, since the states on the gap's two sides don't exchange their weights on the elements.", "The remaining notes are on the crystal's structure and ground state.", "The crystal's relaxation began in space group Pnma with 8 atoms in the primitive cell, and ended within 0.03 Å of the higher symmetry of space group Fm-3m.", "An estimate puts this formula's other structure higher. It rests on a stored DFT result in the DFT code's r²SCAN+rVV10."]}, "run_times": {"this_property": ["G₀W₀@r²SCAN quasiparticle energies with their ground state, 6 runs (2 atoms): from 5 s (2×2×2 k-mesh, 146 bands, 100 eV screening cutoff) to 37 s (2×2×2 k-mesh, 1,950 bands, 600 eV screening cutoff) on 4 vCPUs (AMD EPYC), summing to 82 s.", "r²SCAN+rVV10 single point with band energies (2 atoms, 7×7×7 k-mesh, bands at 24 k-points): 4 s on 4 vCPUs (AMD EPYC).", "r²SCAN single point, 2 runs (2 atoms): 3 s (6×6×6 k-mesh) and 4 s (9×9×9 k-mesh) on 4 vCPUs (AMD EPYC).", "r²SCAN single point with band energies, 3 runs (2 atoms): from 3 s (7×7×7 k-mesh, bands at 73 k-points) to 3 s (6×6×6 k-mesh, bands at 6 k-points) on 4 vCPUs (AMD EPYC), summing to 9 s.", "r²SCAN+SOC single point with band energies, 2 runs (2 atoms, 6×6×6 k-mesh): 6 s (bands at 6 k-points) and 8 s (with a search for the band edges over many further k-points) on 4 vCPUs (AMD EPYC).", "Together these used 7.7 vCPU-minutes."]}}